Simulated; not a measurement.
{"formula": "Co3NiAlGe3", "space_group": "R3", "property": "orbital make-up of the electronic states", "method": {"name": "r²SCAN, with Löwdin's projections of the states", "program": "our DFT code", "known_error": "In our tests on 61 crystals, our DFT code and VASP agreed within 0.05 eV on a centre and 1 point on a share nine times in ten, but another choice of orbitals often changes a share by 10 to 60% of itself, and typically moves a centre by 0.1 eV, or by 0.3 for an early metal's d and 0.7 for a metal's p."}, "notes": ["Our DFT code projects the states on free atoms' orbitals, made orthogonal by Löwdin's method, and our own script averages over energy, so counts and shares are approximate.", "A shell's centre is the mean energy of the middle 80% of its filled states, over all its element's atoms, and its marks are the means around their 10% and 90% points. Its count includes its share of the bonds, so a formally empty shell has one too.", "Energies are from the Fermi level, and states are counted down to −12 eV, or −17 for Al 3p, Ge 4s and Ge 4p. A shell may have gaps between its marks, so its centre is a mean and needn't be a level. Weight in a distant band can pull a mark far out, and the centre too.", "Densities of states are of both spins, and are converged to about 5%, except beside narrow peaks and in dips. Those at the Fermi level are averaged over about 0.1 eV, so beside a steep edge they take in its tail.", "The rest of the states lies in shells that aren't named, such as most elements' outer s, or in no orbital, as between the atoms. Most metals' empty p shells aren't projected on, so their neighbours' counts and shares take in part of that weight.", "The remaining notes are on the crystal's structure and ground state.", "r²SCAN puts the magnetic metals Cr, Fe and Co too low in energy beside many of their compounds, so one that has been made can seem unstable, most of all where that element is among its competing phases."], "values": {"filled_shells": {"Co 3d": {"electrons_per_atom": 8.1, "centre_eV": -1.73, "lower_mark_eV": -3.8, "upper_mark_eV": -0.5}, "Ni 3d": {"electrons_per_atom": 8.9, "centre_eV": -2.37, "lower_mark_eV": -4.2, "upper_mark_eV": -0.9}, "Al 3p": {"electrons_per_atom": 2.2, "centre_eV": -4.8, "lower_mark_eV": -11.2, "upper_mark_eV": -1.3}, "Ge 4s": {"electrons_per_atom": 1.4, "centre_eV": -9.53, "lower_mark_eV": -12.5, "upper_mark_eV": -4.0}, "Ge 4p": {"electrons_per_atom": 2.9, "centre_eV": -4.76, "lower_mark_eV": -9.1, "upper_mark_eV": -1.8}}, "states_at_the_fermi_level_per_eV_per_atom": 0.16, "mean_states_per_eV_per_atom_in_ranges_from_the_fermi_level": {"−1.5 to 0 eV": 1.19, "−0.3 to 0 eV": 0.8, "0 to 0.3 eV": 0.12, "0 to 1.5 eV": 0.33}, "shares_at_the_fermi_level_percent": {"Co 3d": 71, "Ni 3d": 11, "Ge 4p": 11, "Al 3p": 3, "Ge 4s": 2, "the rest": 3}, "states_at_the_fermi_level_per_eV_per_atom_of_its_element": {"Co 3d": 0.3, "Ni 3d": 0.14, "Al 3p": 0.035, "Ge 4s": 0.007, "Ge 4p": 0.046}}, "structure": {"cell": {"a": 6.422, "c": 8.037}, "sites": [["Co", "9b", 0.0154, 0.2619, 0], ["Ni", "3a", 0, 0, 0.53], ["Al", "3a", 0, 0, 0.2245], ["Ge", "9b", 0.0952, 0.709, 0.4383]], "relaxed_in": "r²SCAN", "starting_structure": "a calculated one, made by putting other elements into a structure from the Materials Project or the Crystallography Open Database and relaxing it with the learned potential PET-OMat"}, "ground_state": {"method": "r²SCAN", "program": "our DFT code", "energy_above_hull_meV_per_atom": 65, "magnetic_order": "none"}, "notes_on_the_results": {"notes": ["Within 1.5 eV of the Fermi level the density of states, per eV and atom and averaged over about 0.1 eV, is highest (1.77) at −1.15 eV. Within 1.5 eV of the Fermi level it is lowest (0.11) at +0.10 eV."]}, "run_times": {"this_property": ["Our DFT code, r²SCAN single point with density of states (8 atoms, 8×8×8 k-mesh, 14×14×14 k-mesh for the density of states): 33 s on 16 vCPUs (AMD EPYC)."]}}